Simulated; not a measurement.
{"formula": "Cu2NiSiS4", "space_group": "Fmm2", "property": "lattice thermal conductivity", "of": {"temperature_K": 300}, "method": {"name": "the phonons' Boltzmann equation with three-phonon, four-phonon and isotope scattering but none by electrons or spins, and wave-like tunnelling between branches, on forces from r²SCAN", "program": "The DFT code, phono3py 4.13 and FourPhonon 1.3, with our own scripts for the force constants", "known_error": "In our test on six metals, against the lattice's part in published calculations that have the electrons' scattering, three came within 15% and three were about 2 to 4 times too high, and four carbides and nitrides that we checked for their high values were 4 to 9 times too high."}, "notes": ["The crystal is taken as perfectly ordered, and any mixing of its elements on one kind of site, as in a solid solution, would usually lower the conductivity, and greatly if their masses differ widely.", "The conductivity is a mean over directions, for the perfect lattice as it is at 0 K, whether or not that survives to this temperature.", "The force constants were fitted to the forces in 86 randomly displaced supercells, without the long-range forces of Born charges, which need a gap.", "The forces are those of the antiferromagnetic state that was calculated, at 0 K. Heat that the spins carry is left out, and so is their scattering of phonons. That scattering would lower the lattice's part, above all where the spins are disordered.", "In r²SCAN the crystal has no gap, or one of under 0.1 eV. Heat that electrons carry, which is most of a good metal's, is left out, and so is their scattering of phonons. In our test, InAs, InSb and black phosphorus, whose calculated gaps are under 0.1 eV, came within 13% of their measured conductivities. Cu, TiC and θ-TaN came within 15% of the lattice's part in published calculations that have that scattering, but W was 4 times as high. Al was about 2 to 3.5 times as high as published even without it. TiN, HfN, TaC and NbC, which were checked for their high values, were 4 to 9 times as high as published lattice parts.", "The strongest bonds set the cubic forces' share, which says little of a loosely held atom.", "The carriers' medians are weighted by the heat that each mode carries, and that of the free path needn't be the product of the other two. These medians follow whichever modes still carry the heat, so more scattering can raise them.", "Branches are counted from the lowest at each wavevector.", "The phonons' mesh has 1,260 wavevectors, and a listed mode's share of the heat is that of all its equivalent wavevectors together. The modes nearest Γ also stand for the longer waves that the mesh misses, so their shares, and those of the lowest frequencies, depend on the mesh.", "Tunnelling between branches is in the conductivity, and is left out of the shares of the heat and of the medians.", "An element's sites are numbered in the order in which the structure lists them.", "The heat capacity and the diffusivity too are the vibrations' alone.", "The supercells' electrons are smeared by 0.2 eV, which weakens any anomaly that comes from the Fermi surface.", "Wavevectors q are in the reciprocal axes of the conventional cell.", "The remaining notes are on the crystal's structure and ground state.", "r²SCAN can give a metal moments that are too large, or that the real one lacks, and can choose the wrong order."], "caution": "The crystal's structure or ground state is in some doubt; see the notes after the results.", "structure": {"cell": {"a": 7.238, "b": 7.486, "c": 10.273}, "sites": [["Cu", "8b", 0.25, 0.25, 0], ["Ni", "4a", 0, 0, 0.2373], ["Si", "4a", 0, 0, 0.7539], ["S", "8c", 0, 0.2339, 0.6333], ["S", "8d", 0.2446, 0, 0.8735]], "relaxed_in": "r²SCAN", "starting_structure": "a calculated one from the Open Quantum Materials Database"}, "values": {"conductivity_W_per_m_K": 7.3, "conductivity_by_axis_W_per_m_K": {"a": 7.7, "b": 6.9, "c": 7.2}, "isotopically_pure_conductivity_W_per_m_K": 7.3, "conductivity_in_100_nm_grains_W_per_m_K": 3.4, "conductivity_by_axis_within_one_100_nm_grain_W_per_m_K": {"a": 3.5, "b": 3.7, "c": 2.8}, "frequency_below_which_heat_is_carried_in_100_nm_grains_cm-1": {"50%": 58, "90%": 119}, "percent_of_heat_by_the_lowest_three_branches_in_100_nm_grains": 82, "lattice_thermal_diffusivity_mm2_per_s": 3.5, "isochoric_heat_capacity_MJ_per_m3_K": 2.09, "heat_carriers": {"median_free_path_nm": 150, "median_speed_km_per_s": 3.0, "median_lifetime_ps": 38, "percent_of_heat_capacity_that_carries_half_the_heat": 0.38}, "frequency_below_which_heat_is_carried_cm-1": {"50%": 44, "90%": 80}, "percent_of_heat_by_frequency_cm-1": {"0 to 20": 6, "20 to 40": 37, "40 to 60": 32, "60 to 80": 15, "80 to 100": 4, "100 to 120": 2, "over 120": 5}, "percent_of_heat_by_branch": {"1": 30, "2": 32, "3": 30, "4": 1, "5": 1, "6": 1, "7 to 24": 6}, "modes_that_carry_the_most_heat": [{"branch": 3, "at": "q = (0, 0, 1/5)", "equivalent_wavevectors": 2, "frequency_cm-1": 35, "speed_km_per_s": 5.2, "lifetime_ps": 160, "percent_of_heat": 5.9}, {"branch": 3, "at": "q = (1/9, 0, 0)", "equivalent_wavevectors": 2, "frequency_cm-1": 30, "speed_km_per_s": 5.7, "lifetime_ps": 130, "percent_of_heat": 4.0}, {"branch": 3, "at": "q = (1/9, 0, 1/5)", "equivalent_wavevectors": 4, "frequency_cm-1": 49, "speed_km_per_s": 5.7, "lifetime_ps": 46, "percent_of_heat": 3.1}, {"branch": 3, "at": "q = (1/9, 1/7, 0)", "equivalent_wavevectors": 4, "frequency_cm-1": 44, "speed_km_per_s": 5.3, "lifetime_ps": 52, "percent_of_heat": 3.0}, {"branch": 3, "at": "q = (1/9, 1/7, 1/5)", "equivalent_wavevectors": 8, "frequency_cm-1": 58, "speed_km_per_s": 5.0, "lifetime_ps": 31, "percent_of_heat": 2.9}, {"branch": 2, "at": "q = (1/9, 0, 0)", "equivalent_wavevectors": 2, "frequency_cm-1": 18, "speed_km_per_s": 3.6, "lifetime_ps": 220, "percent_of_heat": 2.8}, {"branch": 3, "at": "q = (0, 1/7, 0)", "equivalent_wavevectors": 2, "frequency_cm-1": 39, "speed_km_per_s": 5.8, "lifetime_ps": 57, "percent_of_heat": 2.5}, {"branch": 2, "at": "q = (1/9, 1/7, 1/5)", "equivalent_wavevectors": 8, "frequency_cm-1": 36, "speed_km_per_s": 3.2, "lifetime_ps": 49, "percent_of_heat": 1.9}], "heat_capacity_weighted_anharmonic_linewidth_percent_of_frequency": 2.1, "cubic_forces_at_classical_thermal_displacements_percent_of_harmonic": 21, "four_phonon_percent_of_heat_carrying_phonons_scattering": 11, "tunnelling_percent_of_conductivity": 2}, "ground_state": {"method": "r²SCAN", "program": "dft", "energy_above_hull_meV_per_atom": 11, "magnetic_order": "antiferromagnetic"}, "notes_on_the_results": {"notes": ["The conductivity would be 12% higher without four-phonon scattering, and unchanged in the relaxation-time approximation.", "Our own correction for the longest sound waves, which phono3py's mesh samples poorly, gives 16% of the conductivity.", "The grains' walls are taken to scatter every phonon. The conductivity in grains includes 0.13 W/(m K) of tunnelling, which was calculated again with the walls' scattering added to the modes' widths. The values by axis within one grain include tunnelling.", "By the fitted force constants, the lowest optical mode at Γ is 85 cm⁻¹, moving the atoms mostly along b, with 40% of its kinetic energy on Cu, 32% on Ni and 25% on S (21% on S1); and the lowest mode of the waves that double the cell, at the zone-boundary point q = (1, 0, 0), is 62 cm⁻¹, with 79% of its kinetic energy on Cu and 21% on S (14% on S1). A mode can be low because its atoms are heavy, so these shares needn't show which atom is held most loosely.", "A separate calculation of its harmonic spectrum, by frozen waves, found no imaginary mode at its own wavevectors.", "The remaining notes are on the crystal's structure and ground state.", "The crystal's relaxation began in space group I-42m with 8 atoms in the primitive cell, and didn't keep that symmetry.", "The ground state's bands, in r²SCAN, touch or overlap only slightly, and that functional can close a real gap."]}, "run_times": {"this_property": ["Drawing of randomly displaced supercells: 2 s on 4 vCPUs (AMD EPYC).", "r²SCAN single point, 90 runs (spin-polarised): from 46 s (48 atoms, 3×3×3 k-mesh) to 6.1 min (80 atoms, 36 k-points) on 16 vCPUs (AMD EPYC), summing to 3.3 h.", "phono3py and FourPhonon, phonon Boltzmann transport with three-phonon scattering and randomly sampled four-phonon processes, after a fit of force constants to given forces (8 atoms, 1,260 three-phonon q-points): 3.3 min on 16 vCPUs (AMD EPYC).", "Together these used 54 vCPU-hours."]}}